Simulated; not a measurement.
{"formula": "TlCrSnCl6", "space_group": "P312", "property": "relaxed structure and formation energy", "method": {"name": "r²SCAN+U+rVV10 (U = 1 eV on Cr)", "program": "our DFT code", "known_error": "On oxides and halides with a U in our tests, it missed measured formation enthalpies by 0.03 eV per atom and volumes by 2% on average. Its competing phases and elements may have used any of our builds. Put on one zero, their energies agreed within 0.13 meV per atom in nine of ten, but about one magnetic run in fifty ended in another state."}, "notes": ["A learned potential took the relaxation's first steps, and DFT finished it. No distortion of lower symmetry was looked for, except any that an order of spins or orbitals brings, so the crystal may be unstable against one.", "The values with spin–orbit coupling rest on a further run, with no atom moved and the spins started along c. All the others leave it out. In our tests on six compounds, our DFT code and VASP differed by 0.01 eV per atom on average in the coupling's effect on the formation energy.", "The hull is built from a list of measured and predicted phases of these elements, in the same method. Most of those were relaxed by a learned potential and then loosely by DFT, which in a few left the potential's cell as it was.", "The energies of the metals with a U, and of O₂, F₂ and Cl₂, each have a shift that is fitted to measured formation enthalpies.", "The formation energy is relative to hcp Tl, Cr's fitted energy, grey Sn and Cl₂'s fitted energy.", "Our list of phases has no other structure of this formula, so none was compared.", "Its gap is called direct or indirect in the zone of the magnetic cell, which is twice as large as the crystal's primitive cell and folds its bands.", "In our tests on five chlorides and bromides, the gap in r²SCAN with a U was up to 1.5 eV too narrow.", "r²SCAN+U+rVV10 can choose the wrong magnetic order, or give one to a crystal that really has none."], "values": {"formation_energy_eV_per_atom": -1.22, "energy_above_hull_meV_per_atom": 74, "band_gap_eV": 1.68, "gap_is_direct": false, "least_direct_gap_eV": 1.72, "density_g_per_cm3": 3.7, "volume_Å3_per_atom": 29.28, "magnetic_order": "antiferromagnetic", "kind_of_order_is_decided_in_this_method": true, "net_moment_μB_per_formula_unit": 0.0, "formation_energy_with_spin_orbit_eV_per_atom": -1.196, "band_gap_with_spin_orbit_eV": 1.65, "dimensions_of_bonding": 3, "is_polar": false, "nearest_neighbours_Å": {"Cr–Cl": 2.37, "Sn–Cl": 2.83, "Tl–Cl": 3.13}, "neighbours": {"Tl": "6 Cl at 3.13 Å [TlCl₆ octahedron, angles 83 to 99°]", "Cr": "6 Cl at 2.37 Å [CrCl₆ octahedron]", "Sn": "6 Cl at 2.83 Å [SnCl₆ octahedron, angles 72 to 98°]", "Cl": "1 Cr at 2.37 Å, 1 Sn at 2.83 Å and 1 Tl at 3.13 Å"}, "shortest_distances_of_other_pairs_Å": {"Cr–Sn": 3.97}, "lowest_mixture_of_other_formulas": [{"formula": "Tl3Cr2Cl9", "space_group": "P6_3/mmc", "share_of_atoms": 0.518, "formation_energy_eV_per_atom": -1.353, "structure_is_from": "Alexandria"}, {"formula": "SnCl2", "space_group": "Pnma", "share_of_atoms": 0.333, "formation_energy_eV_per_atom": -1.144, "structure_is_from": "the Materials Project"}, {"formula": "CrCl3", "space_group": "R-3", "share_of_atoms": 0.148, "formation_energy_eV_per_atom": -1.428, "structure_is_from": "the Materials Project"}], "energy_above_that_mixture_meV_per_atom": 74}, "structure": {"cell": {"a": 6.877, "c": 6.434}, "sites": [["Tl", "1a", 0, 0, 0], ["Cr", "1d", "1/3", "2/3", 0.5], ["Sn", "1f", "2/3", "1/3", 0.5], ["Cl", "6l", 0.0504, 0.3929, 0.2838]], "relaxed_in": "r²SCAN+U+rVV10 (U = 1 eV on Cr)", "before_relaxation": {"source": "a calculated one from the Alexandria database", "space_group": "P312", "cell": {"a": 6.937, "c": 6.766}, "sites": [["Tl", "1a", 0, 0, 0], ["Cr", "1d", "1/3", "2/3", 0.5], ["Sn", "1f", "2/3", "1/3", 0.5], ["Cl", "6l", 0.0516, 0.3937, 0.2943]]}}, "notes_on_the_results": {"notes": ["Through its 6 Cl, Tl shares corners with 6 Cr and 6 Sn. Through its 6 Cl, Cr shares edges with 3 Sn, and corners with 6 Tl. Through its 6 Cl, Sn shares edges with 3 Cr, and corners with 6 Tl.", "Occupations of the d shells' natural orbitals, out of 1 for each spin, with U = 1 eV on Cr: Cr, majority 0.98 × 3, 0.37 × 2 and minority 0.25 × 2, 0.09 × 2, 0.08."]}, "run_times": {"relaxation_and_ground_state": ["The learned potential PET-OMat, first guess at the structure, which DFT may not use (9 atoms): 8 s on 4 vCPUs (AMD EPYC).", "Our DFT code, r²SCAN+U+rVV10 single point, 4 runs: from 15 s (9 atoms, 4×4×4 k-mesh, light settings) to 25 s (9 atoms, 4×4×4 k-mesh, spin-polarised) on 4 vCPUs (Intel Xeon), summing to 81 s.", "Our DFT code, r²SCAN+U+rVV10 single point, 2 runs (18 atoms, 32 k-points, spin-polarised, light settings): 10 to 16 s each on 16 vCPUs (Intel Xeon).", "Our DFT code, r²SCAN+U+rVV10 relaxation, 4 runs (spin-polarised): from 11 s (9 atoms, 150 k-points, 2 steps) to 31 s (18 atoms, 96 k-points, 2 steps) on 16 vCPUs (Intel Xeon), summing to 80 s.", "Our DFT code, r²SCAN+U+rVV10 single point with band energies, 4 runs (18 atoms, spin-polarised): from 20 s (18 k-points, bands at 13 k-points) to 59 s (96 k-points, bands at 41 k-points) on 16 vCPUs, summing to 2.6 min.", "Our DFT code, r²SCAN+U+rVV10+SOC single point with band energies (18 atoms, 18 k-points, bands at 13 k-points): 41 s on 16 vCPUs (Intel Xeon).", "Together these used 86 vCPU-minutes."]}}